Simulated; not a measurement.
{"formula": "UH4C8O6", "space_group": "P-1", "property": "large polarons", "method": {"name": "r²SCAN+rVV10, by Fröhlich's model and Feynman's solution of it, from the band masses, the Born charges and the vibrations at Γ, with the response to a field in r²SCAN", "program": "dft", "known_error": "In our tests on six simple semiconductors and halides, the electrons' coupling lay within 20% of the value that follows from measurements in five (listed by Devreese, arXiv:cond-mat/0004497) and was half of it in CuCl (whose measured phonon we took from memory), and holes, edges of d or f bands and compounds of Pb, Bi or Po weren't tested."}, "notes": ["Spin–orbit coupling is left out. Where an edge is made of the levels of U, other than s levels, it can change that carrier's mass severalfold, and the other values change with the mass.", "Masses are in electron masses, at the polar phonons' energy from each band edge, and α is the Fröhlich coupling. The model leaves out short-range forces, which can trap a carrier whatever its α.", "Here k is in the reciprocal vectors of the cell that is given.", "The remaining notes are on the crystal's structure and ground state.", "The gap in r²SCAN+rVV10 is typically 20 to 30% too narrow, by our tests.", "With spin–orbit coupling a gap in r²SCAN+rVV10 is usually too narrow, so it needn't be nearer the real one than the gap without."], "caution": "Some of these results are doubtful; see the notes after them.", "values": {"electron_frohlich_coupling": null, "electron_polaron_binding_meV": null, "electron_polaron_mass_m_e": null, "hole_frohlich_coupling": 2.61, "hole_polaron_binding_meV": 167, "hole_polaron_mass_m_e": 5.6, "mean_longitudinal_polar_phonon_meV": 61}, "structure": {"cell": {"a": 5.04, "b": 5.535, "c": 8.326, "alpha": 90.61, "beta": 86.69, "gamma": 69.89}, "sites": [["U", "1a", 0, 0, 0], ["H", "2i", 0.2189, 0.2105, 0.4947], ["H", "2i", 0.285, 0.4395, 0.2493], ["C", "2i", 0.3413, 0.3374, 0.4958], ["C", "2i", 0.3772, 0.4661, 0.3594], ["C", "2i", 0.4235, 0.237, 0.7838], ["C", "2i", 0.4642, 0.371, 0.6366], ["O", "2i", 0.0092, 0.7335, 0.8762], ["O", "2i", 0.238, 0.1309, 0.789], ["O", "2i", 0.4226, 0.7674, 0.1]], "relaxed_in": "r²SCAN+rVV10", "starting_structure": "a measured one from the Crystallography Open Database"}, "ground_state": {"method": "r²SCAN+rVV10", "program": "dft", "energy_above_hull_meV_per_atom": 165, "magnetic_order": "none"}, "notes_on_the_results": {"notes": ["ε∞ is 3.37 and ε₀ is 5.08, and 1/ε∞ − 1/ε₀, as a mean over directions, is 0.0979. The longitudinal polar modes that screen most lie between 20 and 192 meV. One mean stands for them only roughly.", "Electrons, at the zone-boundary point k = (0, 0.5, −0.5): the conductivity mass is 26, and α uses ⟨√m⟩² = 27. Summed over the polar modes, α is 8.36, and with a mean phonon of 61 meV the length √(ħ/2mω) is 1.5 Å. The polaron is bound by 626 meV, and its mass is 1100. The polaron's binding and mass are unsure, since so strongly coupled a carrier may well trap itself and hop, which a large polaron's model doesn't describe. None of these numbers for the electrons counts as a value, since in r²SCAN+rVV10 another valley at a point near k = (0.49, 0.49, −0.01), or a flat stretch of the band, lies within 0.05 eV of their edge, and the model leaves that out.", "Holes, at the zone-boundary point k = (0.5, 0.5, 0.5): the conductivity mass is 2.0, and α uses ⟨√m⟩² = 3.1. Summed over the polar modes, α is 2.61, and with a mean phonon of 62 meV the length √(ħ/2mω) is 4.5 Å. The polaron is bound by 167 meV, and its mass is 5.6. With the band's anisotropy, the coupling is taken to add to the polaron's mass as α = 4.24 would in a round band. By direction and band, the masses run from about 0.79 to 31 or more, so one mass stands for them only roughly. So heavy a carrier, with so short a length, may really be a small polaron, which this model doesn't describe."]}, "run_times": {"this_property": ["r²SCAN+rVV10 finite-difference Γ-point phonons with their ground state (19 atoms, 80 k-points): 16 min on 16 vCPUs (AMD EPYC).", "r²SCAN DFPT permittivity and Born charges with their ground state (19 atoms, 80 k-points, 320-point k-mesh for the field's response in a reduced basis, 600-point k-mesh for the sum of the electric susceptibility): 3.7 min on 16 vCPUs (AMD EPYC).", "r²SCAN+rVV10 single point with band energies, 7 runs (19 atoms, 48 k-points): from 6 s (bands at 14 k-points) to 13 s (bands at 189 k-points) on 16 vCPUs (AMD EPYC), summing to 56 s.", "Together these used 5.5 vCPU-hours."]}}